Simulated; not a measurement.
{"formula": "GdWN3", "space_group": "P2_1/m", "property": "electric field gradients and quadrupole couplings", "method": {"name": "r²SCAN", "program": "dft", "known_error": "In our tests on 74 crystals, none a known magnet or with a U, 83 quadrupole couplings lay typically 10% from the measured ones, but small ones can be far off, and in four salts with nearly degenerate d orbitals Fe's Mössbauer splittings were mostly 1.6 to 3 times too large."}, "notes": ["The gradients are for atoms at rest. Vzz is the tensor's principal value of largest size. A coupling is the size of eQVzz/h, for the isotope's tabulated quadrupole moment Q (Stone, IAEA, INDC(NDS)-0833, 2021). A site's number counts its element's sites in the structure's order.", "Spin–orbit coupling is left out, which can move the gradients at and beside Gd and W. In our tests it moved some heavy elements' by next to nothing, and Bi's in Bi₂Se₃ by over half.", "The gradient at Gd is less sure than the known error says: in our tests on three metals, Gd's was 0.4 to 1.6 times the measured one.", "We haven't compared a gradient at W with measurement, so the known error doesn't cover it.", "The gradients are those of the magnetic state, whose order, uneven filling of the orbitals or slight distortion can give a site a gradient or an asymmetry that the structure's symmetry forbids. Where it makes a site's atoms differ, the largest is given. An NQR line leaves out the hyperfine field of that order, which would split it.", "The remaining notes are on the crystal's structure and ground state.", "The gap in r²SCAN is typically 20 to 30% too narrow, by our tests.", "r²SCAN can choose the wrong magnetic order, or give one to a crystal that really has none."], "caution": "Some of these results are doubtful; see the notes after them.", "structure": {"cell": {"a": 5.642, "b": 3.718, "c": 8.023, "beta": 109.98}, "sites": [["Gd", "2e", 0.2248, 0.25, 0.183], ["W", "2e", 0.1557, 0.25, 0.6725], ["N", "2e", 0.0703, 0.25, 0.8762], ["N", "2e", 0.4917, 0.25, 0.7332], ["N", "2e", 0.9849, 0.25, 0.3905]], "relaxed_in": "r²SCAN", "starting_structure": "a calculated one from the Open Quantum Materials Database"}, "values": {"sites": {"Gd": {"Vzz_1e21_V_per_m2": -14.7, "asymmetry": 0.67, "isotope": "155Gd", "quadrupole_coupling_size_MHz": 451, "highest_NQR_line_MHz": 242}, "W": {"Vzz_1e21_V_per_m2": -14.6, "asymmetry": 0.54}, "N1": {"Vzz_1e21_V_per_m2": 2.77, "asymmetry": 0.41, "Vzz_axis": "along b", "isotope": "14N", "quadrupole_coupling_size_MHz": 1.37, "highest_NQR_line_MHz": 1.17}, "N2": {"Vzz_1e21_V_per_m2": -2.58, "asymmetry": 0.18, "Vzz_axis": "at 16° to its shortest bond (to W)", "isotope": "14N", "quadrupole_coupling_size_MHz": 1.27, "highest_NQR_line_MHz": 1.01}, "N3": {"Vzz_1e21_V_per_m2": 1.03, "asymmetry": 0.96, "Vzz_axis": "along b", "isotope": "14N", "quadrupole_coupling_size_MHz": 0.507, "highest_NQR_line_MHz": 0.502}}}, "ground_state": {"method": "r²SCAN", "program": "dft", "energy_above_hull_meV_per_atom": 8, "magnetic_order": "antiferromagnetic"}, "notes_on_the_results": {"notes": ["By Löwdin's projections, N1's p orbital along the axis of Vzz holds 1.32 electrons, and the two across it 1.42 each on average; N2's p orbital along the axis of Vzz holds 1.38 electrons, and the two across it 1.38 each on average; N3's p orbital along the axis of Vzz holds 1.37 electrons, and the two across it 1.46 each on average. These counts move charge from anions to cations, so they compare only between sites with like neighbours, and to about 0.03 electron. In our tests an imbalance of under 0.2 electron followed the gradient poorly.", "Where the asymmetry is near 1, Vzz's sign and axis say little.", "The remaining notes are on the crystal's structure and ground state.", "The crystal lies 8 meV per atom above another structure of this formula, one built by analogy with a form of YWN₃, in space group C2/c."]}, "run_times": {"this_property": ["r²SCAN single point with electric field gradients (20 atoms, 144 k-points, spin-polarised): 40 s on 16 vCPUs (AMD EPYC).", "r²SCAN single point (20 atoms, 144 k-points, spin-polarised): 82 s on 16 vCPUs (Intel Xeon).", "Together these used 33 vCPU-minutes."]}}